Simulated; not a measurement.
{"property": "XPS core-level shifts at a defect", "host": "Hf₀.₅Zr₀.₅O₂ in hafnia's polar orthorhombic form, with Hf and Zr in alternate (001) planes", "formula": "HfZrO4", "space_group": "Pc", "defect": "Ga on a site of Hf next to La on a site of Zr", "symbol": "Ga_Hf–La_Zr(-2)", "charge": -2, "series": ["Core-level shifts of Ga in Hf₀.₅Zr₀.₅O₂ in hafnia's polar orthorhombic form, with Hf and Zr in alternate (001) planes", "Core-level shifts of the host's atoms around a guest on a site of Hf next to La on a site of Zr in Hf₀.₅Zr₀.₅O₂ in hafnia's polar orthorhombic form, with Hf and Zr in alternate (001) planes"], "method": "Every value is calculated by DFT, and not measured, in the plane-wave PAW program VASP 6.6.1. The cell has 144 sites, on a lattice from r²SCAN in our DFT code, with one mean-value k-point, a cutoff of 410 eV, a finer grid for the density than usual and the PAW files Ga_d_GW, Hf_sv_GW, La, O and Zr_sv. The start is the lowest state of this charge in an earlier search of many sites, shapes and spins, in r²SCAN and HSE06. Its relaxation is in the meta-GGA r²SCAN, as a closed shell. That state's bonds, charges and core levels are used to choose at most three atoms, within 5.5 Å of the defect. On that structure, r²SCAN, the screened hybrid HSE06 and the GGA PBEsol give each one's binding energy as the difference of two total energies (ΔSCF), without and with a whole core hole. Its electron leaves the cell, the valence electrons relax, and the atoms and the other core electrons are held. The hole has no spin, and there is no spin–orbit coupling. Such an energy holds a constant of the PAW file, so only its shift is given, from a reference in the same supercell. Our own code aligns each cell with the perfect one by its far atoms' core levels, and takes out the potential of a charged defect's images, as Kumagai and Oba's point charges (Phys. Rev. B 89, 195205) in the crystal's calculated static permittivity. Bader charges are from critic2, with the smooth valence density summed in the whole density's basins, so they can differ from all-electron ones. The warm-ups start from neutral atoms' density, which in a charged cell draws a harmless warning from VASP's mixer (BRMIX).", "definitions": "A positive shift is to a higher binding energy. It's that between two peaks of one sample, with one Fermi level, in the limit of few defects. A defect that moves the Fermi level also moves all the peaks together, which isn't counted. A charged defect's own potential is counted, with no screening by free carriers or by a nearby defect of the other sign. The initial-state part is from the Kohn–Sham core level in the ground state, and the screening part is the rest, which is negative where the electrons screen the hole better than at the reference. The final state is the one that an SCF with a closed shell reached, and there are no satellites, widths or intensities. Few atoms lie beside a dilute defect, so a shift doesn't show that its peak could be seen. A small v is a vacancy.", "lab_check": "This method missed its lab check, whose mark was a mean miss of 25%. On 36 shifts of a host's atom with one or two known bonds changed, r²SCAN's mean miss was 0.63 eV, or 56% of the measured shifts' mean size (59% in HSE06 and 52% in PBEsol). Of the 34 that were measured at 0.3 eV or more, it gave 33 the right sign and 1 almost no shift, but it gave the smaller shift of Si–H in silicon the wrong sign. All are lines of O, C, Si, Ge or As, so no metal's line was checked, and none was measured at a lone defect in a bulk crystal. They are of the same bond at a surface, at an interface or in a film, where its strain, screening and charge differ. Our shift was too large in 13 of the 14 where our defect was charged (mostly O–H), and too small in 15 of the 22 where it was neutral. On 6 shifts between two forms of a guest, mostly in heavily doped or implanted samples, r²SCAN's mean miss was 2.55 eV (89%), with every sign right. Most of that miss is from two shifts in SiO₂ between forms of opposite charge, which it made about 2.5 times too large.", "known_error": "In our tests in r²SCAN, a cell about twice as large moved 35 shifts at 16 charged defects by a mean 0.02 eV (1.5% of their mean size) and at most 0.08, and 12 shifts at 6 neutral ones by a mean 0.04 eV (6%) and at most 0.15, at a deep defect in silicon. A cutoff of 600 eV with harder PAW files for the light elements moved 20 shifts by a mean 0.01 eV (0.7%). Like atoms' core levels in the perfect cells differ by up to 0.04 eV, and mostly by under 0.01, so a shift of under 0.1 eV means little. Searching 61 defects again, with three times the random moves, found a lower state at 7 of their 183 stable charges (4%).", "notes": ["La's own line isn't given, as charge that falls into its 4f shell splits that line."], "lines": [{"line": "Ga 2p", "atom": "Ga1", "which": "the defect's own Ga", "neighbours_in_r²SCAN": "6 O at 1.88 to 2.44 Å", "Bader_charge_in_r²SCAN_e": 1.97, "against": "the line of Ga_Hf(-1) in the same crystal", "shift_eV": {"r²SCAN": -0.2, "HSE06": -0.24, "PBEsol": -0.18}, "agreement_between_methods": "The three methods agree on the sign. They span 0.06 eV, or 29% of their mean size.", "parts_in_r²SCAN_eV": {"initial_state": -0.21, "screening": 0.01}, "alignment_and_images_included_in_r²SCAN_eV": -0.05, "reference_sites_in_r²SCAN": [{"neighbours": "6 O at 1.95 to 2.25 Å", "Bader_charge_e": 1.98}]}, {"line": "O 1s", "atom": "O3", "which": "the O whose bonds the defect changes most, or one of several such, which is on or near a site of its own, 1.9 Å from the nearest part of the defect", "neighbours_in_r²SCAN": "1 Ga at 1.88 Å, 1 Zr at 2.05 Å and 1 La at 2.27 Å", "Bader_charge_in_r²SCAN_e": -1.31, "against": "the line of O on the same kind of site in the perfect crystal", "shift_eV": {"r²SCAN": -0.62, "HSE06": -0.65, "PBEsol": -0.57}, "shift_from_the_mean_line_of_all_its_sites_eV": {"r²SCAN": -0.84, "HSE06": -0.88, "PBEsol": -0.79}, "agreement_between_methods": "The three methods agree on the sign. They span 0.08 eV, or 13% of their mean size.", "parts_in_r²SCAN_eV": {"initial_state": -0.62, "screening": 0.0}, "alignment_and_images_included_in_r²SCAN_eV": -0.26, "reference_sites_in_r²SCAN": [{"share": 0.25, "neighbours": "2 Hf at 2.12 to 2.24 Å and 2 Zr at 2.15 to 2.26 Å", "Bader_charge_e": -1.34, "shift_from_the_mean_eV": 0.21}, {"share": 0.25, "neighbours": "2 Hf at 2.13 to 2.25 Å and 2 Zr at 2.13 to 2.26 Å", "Bader_charge_e": -1.35, "shift_from_the_mean_eV": 0.23}, {"share": 0.25, "neighbours": "2 Hf at 2.04 to 2.13 Å and 1 Zr at 2.17 Å", "Bader_charge_e": -1.33, "shift_from_the_mean_eV": -0.22}, {"is_this_atom's": true, "share": 0.25, "neighbours": "2 Zr at 2.04 to 2.16 Å and 1 Hf at 2.13 Å", "Bader_charge_e": -1.32, "shift_from_the_mean_eV": -0.22}]}, {"line": "O 1s", "atom": "O15", "which": "of the O at and around the defect, the one with the largest initial-state shift, which is on or near a site of its own, 2.7 Å from the nearest part of the defect", "neighbours_in_r²SCAN": "1 Hf at 2.03 Å and 2 Zr at 2.11 to 2.12 Å", "Bader_charge_in_r²SCAN_e": -1.29, "against": "the line of O on the same kind of site in the perfect crystal", "shift_eV": {"r²SCAN": -0.85, "HSE06": -0.89, "PBEsol": -0.81}, "shift_from_the_mean_line_of_all_its_sites_eV": {"r²SCAN": -0.63, "HSE06": -0.65, "PBEsol": -0.59}, "agreement_between_methods": "The three methods agree on the sign. They span 0.08 eV, or 9% of their mean size.", "parts_in_r²SCAN_eV": {"initial_state": -0.83, "screening": -0.02}, "alignment_and_images_included_in_r²SCAN_eV": -0.25, "reference_sites_in_r²SCAN": [{"is_this_atom's": true, "share": 0.25, "neighbours": "2 Hf at 2.12 to 2.24 Å and 2 Zr at 2.15 to 2.26 Å", "Bader_charge_e": -1.34, "shift_from_the_mean_eV": 0.21}, {"share": 0.25, "neighbours": "2 Hf at 2.13 to 2.25 Å and 2 Zr at 2.13 to 2.26 Å", "Bader_charge_e": -1.35, "shift_from_the_mean_eV": 0.23}, {"share": 0.25, "neighbours": "2 Hf at 2.04 to 2.13 Å and 1 Zr at 2.17 Å", "Bader_charge_e": -1.33, "shift_from_the_mean_eV": -0.22}, {"share": 0.25, "neighbours": "2 Zr at 2.04 to 2.16 Å and 1 Hf at 2.13 Å", "Bader_charge_e": -1.32, "shift_from_the_mean_eV": -0.22}]}], "structure_in_r²SCAN": {"shape": "One Ga lies on a 7-fold site of Hf, with 6 O at 1.88 to 2.44 Å. One La lies on a 7-fold site of Zr, with 8 O at 2.27 to 2.82 Å. Those two atoms are 3.62 Å apart.", "largest_force_eV_per_Å": 0.04, "triplet_above_the_closed_shell_at_this_structure_and_k_point_eV": 4.52, "nearest_and_most_shifted_atoms": {"columns": "atom, x, y and z (Å from the defect's middle), Bader charge (e), and initial-state shift (eV; Ga 2p, O 1s and Zr 3d) from its own site in the perfect crystal, or for one of the defect's own atoms from its reference", "rows": ["Ga1 0.031 -1.261 -1.297 +1.97 -0.21", "La2 -0.031 1.261 1.297 +2.15 –", "O3 0.879 -0.505 0.198 -1.31 -0.62", "O4 -0.771 0.319 -1.994 -1.32 -0.14", "O5 1.112 -2.481 -2.397 -1.35 -0.16", "O6 -1.169 -2.270 -0.088 -1.34 -0.32", "O7 -1.531 -2.340 -2.589 -1.32 -0.48", "O8 1.312 2.561 2.657 -1.33 -0.49", "O9 -2.063 0.354 0.472 -1.31 -0.43", "O10 -0.830 0.363 3.365 -1.31 -0.50", "O11 1.896 -0.007 -2.251 -1.29 -0.70", "O12 1.536 2.567 -0.056 -1.34 -0.38", "O13 -1.299 2.873 -0.049 -1.35 -0.58", "O14 -1.464 2.837 2.647 -1.34 -0.46", "O15 1.523 -2.906 0.159 -1.29 -0.83", "O16 1.775 -0.144 2.937 -1.36 -0.01", "Zr17 2.445 -1.209 -3.776 +2.67 -0.46"]}, "references": {"Ga_Hf(-1)": "One Ga lies on a 7-fold site of Hf, with 6 O at 1.95 to 2.25 Å."}, "primitive_cell_Å": ["0.0000 5.0511 0.0000", "-0.0077 0.0000 5.0781", "5.2654 0.0000 -0.0080"], "supercell_matrix": [[-2, 1, -1], [1, -2, -1], [-1, -2, 1]], "nearest_image_Å": 12.5}, "run_times": ["r²SCAN relaxation in VASP, with core levels and a triplet's single point, 2 runs (144 atoms): 773 to 1,071 s each on 16 vCPUs (AMD EPYC).", "r²SCAN relaxation of the perfect cell in VASP, with core levels (144 atoms): 273 s on 16 vCPUs (Intel Xeon).", "r²SCAN single point in VASP, and its Bader charges in critic2, 3 runs (144 atoms): 282 to 471 s each on 16 vCPUs (AMD EPYC, Intel Xeon).", "r²SCAN single points without a core hole and with each, in VASP, from a semilocal warm-up, 3 runs (144 atoms): 418 to 1,408 s each on 16 vCPUs (AMD EPYC, Intel Xeon).", "HSE06 single point without a core hole, in VASP, from a semilocal warm-up, 3 runs (144 atoms): 1,394 to 2,881 s each on 16 vCPUs (AMD EPYC, Intel Xeon).", "HSE06 single point with a core hole, in VASP, from a semilocal warm-up, 8 runs (144 atoms): 1,378 to 2,618 s each on 16 vCPUs (AMD EPYC, Intel Xeon).", "PBEsol single points without a core hole and with each, in VASP, from a semilocal warm-up, 3 runs (144 atoms): 339 to 978 s each on 16 vCPUs (AMD EPYC).", "PBEsol single point without a core hole, in VASP, from a semilocal warm-up (144 atoms): 182 s on 16 vCPUs (AMD EPYC)."]}